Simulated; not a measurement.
{"series": "Wet etching by H₃PO₄, with 3 further water molecules: MH₂ with two M′H₃ groups, one of which leaves", "what_changes": "the elements M and M′", "about": "These values are gathered from the members' own records, and the series may have further members that aren't given here. A pair of members is compared in the methods that have both. The methods disagree on it if two put it in opposite orders, each by more than any stated margin, and it's otherwise too close to tell if one is within that margin. Signs are counted likewise. A percentage is null where the mean size is within the margin. Agreement between methods doesn't show that they're right.", "quantities": [{"quantity": "the free-energy barrier at 25 °C, in kJ/mol, as the largest rise from the separate reactants, their complex or an intermediate", "methods_and_checks": ["Each cluster is a free molecule, whose name gives the bond that breaks after a dash, or as atoms 1 and 2 of its SMILES, and one step's rate isn't a film's etch rate. The functionals' values are def2-TZVPD single points by PySCF 2.15.1, in SMD water unless another continuum is named, on B3LYP-D4's structures, which a learned potential proposed, and with B3LYP-D4's vibrations. Any CCSD(T) is Psi4 1.11's DLPNO, with MP2's correction to the basis limit and ωB97M-V's solvation. The separate reactants are the cluster alone, and the etchant with its waters, each at 1 mol/L but for water, which is pure. Every method's barrier is along the path whose top is the lowest found by ωB97M-V, though it may start from a minimum beside that path, and every method's highest free energy is on that same path, which needn't be the lowest by the other methods. These calculations missed their check against measurements. ωB97M-V's barriers are 13 kJ/mol (17%) off on average for molecules in water, and order 49 of 53 clearly different pairs rightly, but its differences are about as far off as the measured ones are large. Against films' etch rates it's 27 kJ/mol (30%) off for Si, Ge and their compounds, and 44 (54%) too low for metals' oxides. It orders only 24 of 35 clear pairs of films rightly, and wrongly makes nitride faster than silica in dilute HF, and Ge slower than Si in H₂O₂."], "members": [{"member": "SiH₂(SiH₃)–SiH₃", "note": "Direct.", "ωB97M-V": 133.5, "PBE0-D3(BJ)": 132.5, "r²SCAN-D4": 130.1, "LC-ωPBE-D3(BJ)": 142.8, "ωB97M-V in C-PCM": 138.4}, {"member": "SiH₂(GeH₃)–GeH₃", "note": "Direct.", "ωB97M-V": 114.2, "PBE0-D3(BJ)": 118.6, "r²SCAN-D4": 115.8, "LC-ωPBE-D3(BJ)": 130.1, "ωB97M-V in C-PCM": 119.5}, {"member": "GeH₂(SiH₃)–SiH₃", "note": "Direct.", "ωB97M-V": 186.0, "PBE0-D3(BJ)": 179.5, "r²SCAN-D4": 175.5, "LC-ωPBE-D3(BJ)": 191.2, "ωB97M-V in C-PCM": 193.9}, {"member": "GeH₂(GeH₃)–GeH₃", "note": "Direct.", "ωB97M-V": 169.1, "PBE0-D3(BJ)": 168.2, "r²SCAN-D4": 166.1, "LC-ωPBE-D3(BJ)": 180.6, "ωB97M-V in C-PCM": 182.2}], "agreement": {"margin": 4.0, "all methods": {"on_each_member's_sign": {"agree": 4, "disagree": 0}, "on_each_pair's_order": {"agree": 6, "disagree": 0}}, "PBE0-D3(BJ) against ωB97M-V": {"on_each_member's_sign": {"agree": 4, "disagree": 0}, "on_each_pair's_order": {"agree": 6, "disagree": 0}, "mean_difference": -1.0, "mean_absolute_difference_as_percent_of_the_mean_size": 2.1, "mean_absolute_difference_in_changes_between_members_as_percent_of_their_mean_size": 13.1}, "r²SCAN-D4 against ωB97M-V": {"on_each_member's_sign": {"agree": 4, "disagree": 0}, "on_each_pair's_order": {"agree": 6, "disagree": 0}, "mean_difference": -3.83, "mean_absolute_difference_as_percent_of_the_mean_size": 3.1, "mean_absolute_difference_in_changes_between_members_as_percent_of_their_mean_size": 14.6}, "LC-ωPBE-D3(BJ) against ωB97M-V": {"on_each_member's_sign": {"agree": 4, "disagree": 0}, "on_each_pair's_order": {"agree": 6, "disagree": 0}, "mean_difference": 10.5, "mean_absolute_difference_as_percent_of_the_mean_size": 7.0, "mean_absolute_difference_in_changes_between_members_as_percent_of_their_mean_size": 13.7}, "ωB97M-V in C-PCM against ωB97M-V": {"on_each_member's_sign": {"agree": 4, "disagree": 0}, "on_each_pair's_order": {"agree": 6, "disagree": 0}, "mean_difference": 7.8, "mean_absolute_difference_as_percent_of_the_mean_size": 5.2, "mean_absolute_difference_in_changes_between_members_as_percent_of_their_mean_size": 10.8}}}, {"quantity": "the path's highest free energy above the separate reactants at 25 °C, in kJ/mol", "methods_and_checks": ["Each cluster is a free molecule, whose name gives the bond that breaks after a dash, or as atoms 1 and 2 of its SMILES, and one step's rate isn't a film's etch rate. The functionals' values are def2-TZVPD single points by PySCF 2.15.1, in SMD water unless another continuum is named, on B3LYP-D4's structures, which a learned potential proposed, and with B3LYP-D4's vibrations. Any CCSD(T) is Psi4 1.11's DLPNO, with MP2's correction to the basis limit and ωB97M-V's solvation. The separate reactants are the cluster alone, and the etchant with its waters, each at 1 mol/L but for water, which is pure. Every method's barrier is along the path whose top is the lowest found by ωB97M-V, though it may start from a minimum beside that path, and every method's highest free energy is on that same path, which needn't be the lowest by the other methods. These calculations missed their check against measurements. ωB97M-V's barriers are 13 kJ/mol (17%) off on average for molecules in water, and order 49 of 53 clearly different pairs rightly, but its differences are about as far off as the measured ones are large. Against films' etch rates it's 27 kJ/mol (30%) off for Si, Ge and their compounds, and 44 (54%) too low for metals' oxides. It orders only 24 of 35 clear pairs of films rightly, and wrongly makes nitride faster than silica in dilute HF, and Ge slower than Si in H₂O₂."], "members": [{"member": "SiH₂(SiH₃)–SiH₃", "ωB97M-V": 133.5, "PBE0-D3(BJ)": 132.5, "r²SCAN-D4": 130.1, "LC-ωPBE-D3(BJ)": 142.8, "ωB97M-V in C-PCM": 138.4}, {"member": "SiH₂(GeH₃)–GeH₃", "ωB97M-V": 114.2, "PBE0-D3(BJ)": 118.6, "r²SCAN-D4": 115.8, "LC-ωPBE-D3(BJ)": 130.1, "ωB97M-V in C-PCM": 119.5}, {"member": "GeH₂(SiH₃)–SiH₃", "ωB97M-V": 186.0, "PBE0-D3(BJ)": 179.5, "r²SCAN-D4": 175.5, "LC-ωPBE-D3(BJ)": 191.2, "ωB97M-V in C-PCM": 193.9}, {"member": "GeH₂(GeH₃)–GeH₃", "ωB97M-V": 169.1, "PBE0-D3(BJ)": 168.2, "r²SCAN-D4": 166.1, "LC-ωPBE-D3(BJ)": 180.6, "ωB97M-V in C-PCM": 182.2}], "agreement": {"margin": 4.0, "all methods": {"on_each_member's_sign": {"agree": 4, "disagree": 0}, "on_each_pair's_order": {"agree": 6, "disagree": 0}}, "PBE0-D3(BJ) against ωB97M-V": {"on_each_member's_sign": {"agree": 4, "disagree": 0}, "on_each_pair's_order": {"agree": 6, "disagree": 0}, "mean_difference": -1.0, "mean_absolute_difference_as_percent_of_the_mean_size": 2.1, "mean_absolute_difference_in_changes_between_members_as_percent_of_their_mean_size": 13.1}, "r²SCAN-D4 against ωB97M-V": {"on_each_member's_sign": {"agree": 4, "disagree": 0}, "on_each_pair's_order": {"agree": 6, "disagree": 0}, "mean_difference": -3.83, "mean_absolute_difference_as_percent_of_the_mean_size": 3.1, "mean_absolute_difference_in_changes_between_members_as_percent_of_their_mean_size": 14.6}, "LC-ωPBE-D3(BJ) against ωB97M-V": {"on_each_member's_sign": {"agree": 4, "disagree": 0}, "on_each_pair's_order": {"agree": 6, "disagree": 0}, "mean_difference": 10.5, "mean_absolute_difference_as_percent_of_the_mean_size": 7.0, "mean_absolute_difference_in_changes_between_members_as_percent_of_their_mean_size": 13.7}, "ωB97M-V in C-PCM against ωB97M-V": {"on_each_member's_sign": {"agree": 4, "disagree": 0}, "on_each_pair's_order": {"agree": 6, "disagree": 0}, "mean_difference": 7.8, "mean_absolute_difference_as_percent_of_the_mean_size": 5.2, "mean_absolute_difference_in_changes_between_members_as_percent_of_their_mean_size": 10.8}}}, {"quantity": "the free energy of the whole reaction with the neutral reagent, between separate molecules with no explicit water at 25 °C, in kJ/mol", "methods_and_checks": ["Each cluster is a free molecule, whose name gives the bond that breaks after a dash, or as atoms 1 and 2 of its SMILES, and one step's rate isn't a film's etch rate. The functionals' values are def2-TZVPD single points by PySCF 2.15.1, in SMD water unless another continuum is named, on B3LYP-D4's structures, which a learned potential proposed, and with B3LYP-D4's vibrations. Any CCSD(T) is Psi4 1.11's DLPNO, with MP2's correction to the basis limit and ωB97M-V's solvation. The separate reactants are the cluster alone, and the etchant with its waters, each at 1 mol/L but for water, which is pure.", "Against eight measured equilibria, ωB97M-V's net reactions are 28 kJ/mol (109%) too favourable for the four in which HF replaces a borate's OH, and 6 (47%) off on average for the rest."], "members": [{"member": "SiH₂(SiH₃)–SiH₃", "ωB97M-V": -70.4, "PBE0-D3(BJ)": -49.0, "r²SCAN-D4": -59.4, "LC-ωPBE-D3(BJ)": -59.5, "CCSD(T)": -65.7, "ωB97M-V in C-PCM": -72.8}, {"member": "SiH₂(GeH₃)–GeH₃", "ωB97M-V": -55.8, "PBE0-D3(BJ)": -39.0, "r²SCAN-D4": -48.4, "LC-ωPBE-D3(BJ)": -50.1, "CCSD(T)": -52.4, "ωB97M-V in C-PCM": -57.3}, {"member": "GeH₂(SiH₃)–SiH₃", "ωB97M-V": -17.7, "PBE0-D3(BJ)": -0.7, "r²SCAN-D4": -8.5, "LC-ωPBE-D3(BJ)": -10.1, "CCSD(T)": -10.5, "ωB97M-V in C-PCM": -14.7}, {"member": "GeH₂(GeH₃)–GeH₃", "ωB97M-V": -7.4, "PBE0-D3(BJ)": 5.5, "r²SCAN-D4": -0.3, "LC-ωPBE-D3(BJ)": -5.1, "CCSD(T)": -0.8, "ωB97M-V in C-PCM": 5.0}], "agreement": {"margin": 4.0, "all methods": {"on_each_member's_sign": {"agree": 2, "disagree": 1, "too_close_to_tell": 1}, "on_each_pair's_order": {"agree": 6, "disagree": 0}}, "PBE0-D3(BJ) against ωB97M-V": {"on_each_member's_sign": {"agree": 2, "disagree": 1, "too_close_to_tell": 1}, "on_each_pair's_order": {"agree": 6, "disagree": 0}, "mean_difference": 17.0, "mean_absolute_difference_as_percent_of_the_mean_size": 45.0, "mean_absolute_difference_in_changes_between_members_as_percent_of_their_mean_size": 11.3}, "r²SCAN-D4 against ωB97M-V": {"on_each_member's_sign": {"agree": 3, "disagree": 0, "too_close_to_tell": 1}, "on_each_pair's_order": {"agree": 6, "disagree": 0}, "mean_difference": 8.68, "mean_absolute_difference_as_percent_of_the_mean_size": 22.9, "mean_absolute_difference_in_changes_between_members_as_percent_of_their_mean_size": 5.9}, "LC-ωPBE-D3(BJ) against ωB97M-V": {"on_each_member's_sign": {"agree": 4, "disagree": 0}, "on_each_pair's_order": {"agree": 6, "disagree": 0}, "mean_difference": 6.62, "mean_absolute_difference_as_percent_of_the_mean_size": 17.5, "mean_absolute_difference_in_changes_between_members_as_percent_of_their_mean_size": 12.2}, "CCSD(T) against ωB97M-V": {"on_each_member's_sign": {"agree": 3, "disagree": 0, "too_close_to_tell": 1}, "on_each_pair's_order": {"agree": 6, "disagree": 0}, "mean_difference": 5.48, "mean_absolute_difference_as_percent_of_the_mean_size": 14.5, "mean_absolute_difference_in_changes_between_members_as_percent_of_their_mean_size": 5.9}, "ωB97M-V in C-PCM against ωB97M-V": {"on_each_member's_sign": {"agree": 3, "disagree": 1}, "on_each_pair's_order": {"agree": 6, "disagree": 0}, "mean_difference": 2.88, "mean_absolute_difference_as_percent_of_the_mean_size": 12.8, "mean_absolute_difference_in_changes_between_members_as_percent_of_their_mean_size": 21.5}}}]}